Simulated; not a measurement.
{"formula": "C16H14CdN4O2Se2", "space_group": "P2_1/c", "property": "spin–orbit splittings at the band edges", "method": {"name": "r²SCAN with spin–orbit coupling", "program": "dft", "known_error": "In our tests on 11 semiconductors with no atom heavier than tellurium, r²SCAN's split-off energies were typically 5% under the measured ones (in Carrier and Wei, arXiv:cond-mat/0403409), while its gaps are usually too narrow, and its spin splittings have had only one test against measurement (Sakano et al., arXiv:1205.3005)."}, "notes": ["The bands, and so the gap, were made self-consistent with spin–orbit coupling, with no atom moved.", "The crystal has an inversion, which with time reversal keeps every level twofold, so no band's spins are split.", "Coordinates of k are in the reciprocal axes of the conventional cell.", "The remaining notes are on the crystal's structure and ground state.", "The gap in r²SCAN+rVV10 is typically 20 to 30% too narrow, by our tests."], "values": {"r²SCAN_gap_without_the_coupling_eV": 2.62, "r²SCAN_gap_with_the_coupling_eV": 2.59, "valence_top_at": "Γ", "conduction_bottom_at": "zone-boundary point k = (0.5, 0, 0)", "valence_spin_splitting_meV": 0, "valence_spin_splitting_coefficient_α_eV_Å": 0, "conduction_spin_splitting_meV": 0, "conduction_spin_splitting_coefficient_α_eV_Å": 0}, "structure": {"cell": {"a": 5.914, "b": 17.997, "c": 8.48, "beta": 92.59}, "sites": [["Cd", "2a", 0, 0, 0], ["C", "4e", 0.0051, 0.227, 0.2475], ["C", "4e", 0.0365, 0.6638, 0.343], ["C", "4e", 0.1943, 0.2285, 0.3491], ["C", "4e", 0.2815, 0.1056, 0.2636], ["C", "4e", 0.3054, 0.6036, 0.0205], ["C", "4e", 0.3367, 0.1668, 0.3582], ["C", "4e", 0.4592, 0.6697, 0.032], ["C", "4e", 0.493, 0.0672, 0.8521], ["O", "4e", 0.4219, 0.7255, 0.9536], ["N", "4e", 0.0985, 0.1039, 0.1649], ["N", "4e", 0.3256, 0.5626, 0.5877], ["H", "4e", 0.1112, 0.7267, 0.7641], ["H", "4e", 0.1826, 0.6606, 0.4247], ["H", "4e", 0.1522, 0.6182, 0.9515], ["H", "4e", 0.2367, 0.2233, 0.921], ["H", "4e", 0.2617, 0.583, 0.1361], ["H", "4e", 0.3864, 0.0561, 0.2656], ["H", "4e", 0.3914, 0.558, 0.9624], ["Se", "4e", 0.2191, 0.073, 0.7553]], "relaxed_in": "r²SCAN+rVV10", "starting_structure": "a measured one from the Crystallography Open Database"}, "ground_state": {"method": "r²SCAN+rVV10", "program": "dft", "energy_above_hull_meV_per_atom": 259, "magnetic_order": "none"}, "notes_on_the_results": {"notes": ["Without the coupling, neither edge is a threefold level that lies clear of the other bands, so no split-off energy is given.", "The remaining notes are on the crystal's structure and ground state.", "Its volume ends 7% smaller than in the measured structure from which it began. The calculation leaves out thermal and zero-point expansion."]}, "run_times": {"this_property": ["r²SCAN single point, 2 runs (78 atoms): 11 s (12 k-points) and 23 s (56 k-points) on 16 vCPUs (AMD EPYC).", "r²SCAN single point with band energies, 2 runs (78 atoms, 12 k-points): 15 s (bands at 10 k-points) and 24 s (bands at 29 k-points) on 16 vCPUs (AMD EPYC).", "r²SCAN+SOC single point with band energies (78 atoms, 12 k-points, with a search for the band edges over many further k-points): 37 s on 16 vCPUs (AMD EPYC).", "Together these used 29 vCPU-minutes."]}}